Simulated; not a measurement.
{"formula": "Ti5Ge3N", "space_group": "P6_3/mcm", "property": "electron–phonon coupling and superconductivity", "method": {"name": "Harmonic phonons and their coupling to the electrons by linear response in r²SCAN, without spin–orbit coupling, and then the isotropic Eliashberg equations, with an assumed μ* of 0.13, the conventional value (arXiv:cond-mat/9604124), which we take at the phonons' root mean square energy", "program": "dft", "known_error": "In our tests on 39 superconductors it gave 0.3 to 5.5 times the measured transition temperature, and typically 1.3 times, on 20 its λ was typically 1.5 times the value inferred from experiment, and a few metals that hardly superconduct, or don't, got transitions of up to 12 K."}, "notes": ["The mesh of phonons stands for a supercell 15 Å wide. The electrons' smearing of 0.4 eV, with which the phonons were calculated, can hide a weak charge-density wave. For the sums over the Fermi surface, the phonons and their coupling were interpolated onto a much denser mesh.", "A transition temperature of zero means that none was found down to 0.1 K.", "Our own script gets the gap at 0 K, which is Δ and not 2Δ, from the isotropic transition by Mitrović's fit, the coherence length from that gap, and the penetration depth from λ and the plasma energy, as means over directions for a crystal without defects."], "caution": "Some of these results are doubtful; see the notes after them.", "values": {"electron_phonon_coupling_lambda": 0.37, "lambda_by_the_element_that_moves": {"Ti": 0.19, "Ge": 0.15, "N": 0.03}, "three_lowest_branches_share_of_lambda_percent": 15, "most_strongly_coupled_share_of_the_zone_that_gives_half_of_lambda_percent": 42, "superconducting_temperature_K": 0.24, "superconducting_temperature_at_other_mu_star_K": {"0.10": 0.66, "0.16": 0}, "superconducting_temperature_anisotropic_K": 0.25, "superconducting_temperature_by_mcmillans_formula_K": 0.28, "superconducting_temperature_by_allen_and_dynes_formula_K": 0.28, "superconducting_gap_meV": 0.036, "london_penetration_depth_nm": 92, "coherence_length_nm": 1100, "sommerfeld_coefficient_with_phonon_enhancement_mJ_per_K2_per_mol_of_formula_units": 15, "states_of_both_spins_at_fermi_level_per_eV_per_atom": 0.5, "plasma_energy_eV": 2.5, "root_mean_square_fermi_speed_1e6_m_per_s": 0.26, "coupling_weighted_logarithmic_mean_phonon_energy_meV": 23, "coupling_weighted_root_mean_square_phonon_energy_meV": 29, "lambda_times_mean_square_phonon_energy_meV2": 310, "phonon_energy_below_which_half_of_lambda_lies_meV": 22, "highest_phonon_energy_meV": 81}, "structure": {"cell": {"a": 7.497, "c": 5.238}, "sites": [["Ti", "4d", "1/3", "2/3", 0], ["Ti", "6g", 0.226, 0, 0.25], ["Ge", "6g", 0.5931, 0, 0.25], ["N", "2b", 0, 0, 0]], "relaxed_in": "r²SCAN", "starting_structure": "a guess, made by putting other elements into another crystal's structure, and relaxing or resizing it with learned potentials"}, "ground_state": {"method": "r²SCAN", "program": "dft", "energy_above_hull_meV_per_atom": 0, "magnetic_order": "none"}, "notes_on_the_results": {"notes": ["The anisotropic transition temperature is from equations that let the gap vary over the Fermi surface, and follow the density of states away from the Fermi level. At a quarter of that temperature, the middle 90% of the states at the Fermi level have gaps of 0.029 to 0.043 meV, a spread of 39% of their mean. With a transition under 1 K, that spread is unsure, and isn't among the values.", "With an eighth of the points on the mesh for the Fermi surface, λ comes out within 1%, and the transition within 0.1 K. The full mesh's density of states is within 3% of the converged one. The phonons' own mesh wasn't refined. At q = (0, 0, 0.5) and q = (0.5, 0, 0.5) in the reciprocal axes of the cell that is given, where a distortion would double the primitive cell, the phonons are merely interpolated, so an instability there could be missed."]}, "run_times": {"this_property": ["r²SCAN single point (18 atoms, 45 k-points): 8 s on 4 vCPUs (AMD EPYC).", "r²SCAN single point (18 atoms, 490 k-points): 11 s on 16 vCPUs (AMD EPYC).", "r²SCAN relaxation (18 atoms, 175 k-points, 2 steps): 8 s on 16 vCPUs (AMD EPYC).", "r²SCAN DFPT electron–phonon coupling with its ground state, Boltzmann resistivity and Eliashberg equations (18 atoms, 96 k-points, 12-point q-mesh, 2,592-point fine k- and q-mesh): 18 min on 60 vCPUs (Intel Xeon).", "Together these used 18 vCPU-hours."]}}